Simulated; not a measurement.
{"formula": "Rb2Au2UTe4", "space_group": "C2/m", "property": "magnetic ground state among collinear orders", "method": {"name": "r²SCAN+rVV10", "program": "dft", "known_error": "On compounds of Ce, Yb and the actinides in our tests, it told rightly whether a magnet has a net moment or is an antiferromagnet in 29 of 41, and gave moments to 30 of 43 that have no magnetic order. Its competing phases and elements may have used any of our builds. Put on one zero, their energies agreed within 0.13 meV per atom in nine of ten, but about one magnetic run in fifty ended in another state."}, "notes": ["The moments are spins alone, and a site's is that within a sphere whose radius is about 0.4 of its atom's shortest bond.", "A label such as Te1 counts that element's sites, in the structure's order.", "The values with spin–orbit coupling rest on a further run, with no atom moved and the spins started along c. All the others leave it out. A small change in an actinide's spin doesn't show that the coupling matters little.", "A partly filled 5f shell has several states in r²SCAN, and a calculation can end in one that is up to 0.1 eV per atom above the lowest, with another gap and another ranking of the magnetic orders. In our tests, r²SCAN's volumes for metals with moments on uranium ran from 4% too small to 7% too large.", "The moments on uranium are the spins alone, without the orbital moment, which opposes the spin and is usually as large or larger. The real moments on uranium, and their order, may be quite different, and in many such metals they vanish.", "DFT can miss strong correlation in the 5f bands of uranium, so the real states at the Fermi level may be quite different.", "r²SCAN+rVV10 can give a metal moments that are too large, or that the real one lacks, and can choose the wrong order."], "caution": "Some of these results are doubtful; see the notes after them.", "values": {"magnetic_order": "antiferromagnetic", "kind_of_order_is_decided_in_this_method": true, "net_moment_μB_per_formula_unit": 0.0, "site_moments_μB": {"U": [2.29, -2.29], "Te1": [0.04, -0.04], "Te2": [0.07, -0.07]}, "with_spin_orbit": {"sizes_of_spin_moments_μB": {"U": 2.12}}, "without_it_on_the_same_k_points": {"sizes_of_spin_moments_μB": {"U": 2.29}}, "list_of_orders": [{"order": "the ground state's order (spins opposed in none of the U–U pairs at 4.59 Å, all at 8.15 Å and all at 9.12 Å)", "energy_meV_per_magnetic_atom": -6.2}, {"order": "spins opposed in none of the U–U pairs at 4.59 Å, half at 8.15 Å and all at 9.12 Å", "energy_meV_per_magnetic_atom": -5.3}, {"order": "spins opposed in none of the U–U pairs at 4.59 Å, none at 8.15 Å and all at 9.12 Å", "energy_meV_per_magnetic_atom": -4.4}, {"order": "spins opposed in none of the U–U pairs at 4.59 Å, all at 8.15 Å and none at 9.12 Å", "energy_meV_per_magnetic_atom": -1.6}, {"order": "parallel spins", "energy_meV_per_magnetic_atom": 0}, {"order": "spins opposed in all of the U–U pairs at 4.59 Å, all at 8.15 Å and half at 9.12 Å", "energy_meV_per_magnetic_atom": 17.6}]}, "structure": {"cell": {"a": 17.645, "b": 4.586, "c": 8.152, "beta": 111.48}, "sites": [["Rb", "4i", 0.1413, 0, 0.5925], ["Au", "4i", 0.3676, 0, 0.7809], ["U", "2a", 0, 0, 0], ["Te", "4i", 0.1939, 0, 0.1506], ["Te", "4i", 0.4829, 0, 0.2434]], "relaxed_in": "r²SCAN+rVV10", "starting_structure": "a calculated one from the Alexandria database"}, "ground_state": {"method": "r²SCAN+rVV10", "program": "dft", "energy_above_hull_meV_per_atom": 27}, "notes_on_the_results": {"notes": ["By their coarse meshes of k-points, the list's energies can be several meV off.", "Spins are parallel out to 4.59 Å, and opposed in all of the U–U pairs at 8.15 Å and in all at 9.12 Å.", "This is the lowest state found from nine collinear starts. The list's distances and energies, per U, are from rougher runs with fewer k-points, on the structure relaxed from parallel spins. With the full k-points, and relaxed only where that promised a gain, this state lies 6.0 meV per U below parallel spins. Relaxing this order promised next to no gain, so its structure is the one to which the parallel start relaxed. The list leaves out further states, from +18.3 up."]}}